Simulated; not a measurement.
{"formula": "ZrAg", "space_group": "P4/nmm", "property": "relaxed structure and ground state", "method": {"name": "LAK", "program": "VASP 6.6.1", "in_general": "The crystal is relaxed with density functional theory in VASP, a plane-wave PAW code, using LAK, a meta-GGA functional, with spin. DFT starts from a learned potential's guess (PET-MAD or PET-OMat) where that lies near the starting structure, and from the starting structure too where the guess goes far. A few collinear magnetic orders are tried wherever a moment survives, and the relaxation keeps the starting symmetry unless such an order lowers it. All this is at 0 K, for perfectly ordered crystals, without zero-point energy, spin–orbit coupling, a Hubbard U or long-range dispersion forces. VASP gives the energies, forces and stresses, and our own optimiser moves the atoms and the cell, with the stress corrected for the finite cutoff."}, "structure": {"origin_choice": 2, "cell": {"a": 3.543, "c": 6.818}, "sites": [["Zr", "2c", 0.25, 0.25, 0.1408], ["Ag", "2c", 0.25, 0.25, 0.6141]], "relaxed_in": "LAK", "starting_structure": "a measured one from the Crystallography Open Database", "before_relaxation": {"space_group": "P4/nmm", "origin_choice": 2, "cell": {"a": 3.468, "c": 6.603}, "sites": [["Zr", "2c", 0.25, 0.25, 0.145], ["Ag", "2c", 0.25, 0.25, 0.605]]}}, "values": {"volume_Å3_per_atom": 21.4, "density_g_per_cm3": 7.72, "formation_energy_eV_per_atom": -0.028, "band_gap_eV": 0.0, "magnetic_order": "none"}, "measured": ["Measured at an unlisted temperature: a = 3.468 Å and c = 6.603 Å (Acta Chemica Scandinavica, 1952; COD 1509569). The relaxed volume is 7.8% larger. In the measured cell, the relaxed fractional coordinates put every atom within 0.06 Å of its measured place."], "notes_on_the_results": {"notes": ["Relaxed ZrAg: space group P4/nmm, 4 atoms in the primitive cell, 21.40 Å³ per atom, 7.72 g/cm³", "Neighbours: Zr has 6 Ag (4 at 3.01, 1 at 3.23 and 1 at 3.59 Å) and 8 Zr (4 at 3.16 and 4 at 3.54 Å). Ag has 4 Ag at 2.95 Å and 6 Zr (4 at 3.01, 1 at 3.23 and 1 at 3.59 Å) [4 more Ag at 3.54 Å].", "Formation energy: −0.028 eV per atom, from hcp Zr (space group P6_3/mmc) and fcc Ag (space group Fm-3m).", "Magnetism: no moments. No lower state came from starting with parallel spins.", "Band gap (LAK): none, so it is a metal. The density of states at the Fermi level, averaged over about 0.1 eV, is 0.58 per eV per atom."]}, "run_times": {"this_calculation": ["VASP, LAK single point, 3 runs (4 atoms, light settings): from 44 s (64 k-points, spin-polarised) to 2.2 min (294 k-points, spin-polarised) on 4 vCPUs, summing to 4.0 min.", "The learned potential PET-OMat, finite-difference Hessian to precondition DFT's relaxation, 2 runs (4 atoms): 7 to 10 s each on 4 vCPUs (Intel Xeon).", "VASP, LAK relaxation (4 atoms, 216 k-points, 4 steps): 2.7 min on 4 vCPUs (Intel Xeon).", "VASP, LAK relaxation (4 atoms, 1,280 k-points, 4 steps): 5.0 min on 16 vCPUs (AMD EPYC).", "VASP, LAK single point with band energies (4 atoms, 512 k-points, bands at 144 k-points): 4.3 min on 4 vCPUs (Intel Xeon).", "Together these used 2.1 vCPU-hours."]}}